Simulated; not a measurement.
{"formula": "La6Ag5Au", "space_group": "Cmmm", "property": "orbital make-up of the electronic states", "method": {"name": "r²SCAN, with Löwdin's projections of the states", "program": "our DFT code", "known_error": "In our tests on 61 crystals, our DFT code and VASP agreed within 0.05 eV on a centre and 1 point on a share nine times in ten, but another choice of orbitals often changes a share by 10 to 60% of itself, and typically moves a centre by 0.1 eV, or by 0.3 for an early metal's d and 0.7 for a metal's p."}, "notes": ["Our DFT code projects the states on free atoms' orbitals, made orthogonal by Löwdin's method, and our own script averages over energy, so counts and shares are approximate.", "A shell's centre is the mean energy of the middle 80% of its filled states, over all its element's atoms, and its marks are the means around their 10% and 90% points. Its count includes its share of the bonds, so a formally empty shell has one too.", "Energies are from the Fermi level, and states are counted down to −12 eV, or −17 for La 5d. A shell may have gaps between its marks, so its centre is a mean and needn't be a level. Weight in a distant band can pull a mark far out, and the centre too.", "Densities of states are of both spins, and are converged to about 5%, except beside narrow peaks and in dips. Those at the Fermi level are averaged over about 0.1 eV, so beside a steep edge they take in its tail.", "The rest of the states lies in shells that aren't named, such as most elements' outer s, or in no orbital, as between the atoms. Most metals' empty p shells aren't projected on, so their neighbours' counts and shares take in part of that weight.", "The d shell of La is wide enough to take in part of the neighbours' states, so its weight in the filled states and at the Fermi level can be too high.", "The f shell of La is empty in the free atom, so its count is mixed in from other states, and its weight in the filled states and at the Fermi level depends much on the projection.", "These states are calculated without spin–orbit coupling, which would split Au 5d."], "structure": {"cell": {"a": 5.375, "b": 16.158, "c": 7.626}, "sites": [["La", "4k", 0, 0, 0.2562], ["La", "8n", 0, 0.3365, 0.2511], ["Ag", "2b", 0.5, 0, 0], ["Ag", "4i", 0, 0.1675, 0], ["Ag", "4j", 0, 0.1735, 0.5], ["Au", "2c", 0.5, 0, 0.5]], "relaxed_in": "r²SCAN", "starting_structure": "a calculated one from the Alexandria database"}, "values": {"filled_shells": {"La 5d": {"electrons_per_atom": 2.3, "centre_eV": -1.84, "lower_mark_eV": -5.1, "upper_mark_eV": -0.2}, "La 4f": {"electrons_per_atom": 0.2, "centre_eV": -1.61, "lower_mark_eV": -5.1, "upper_mark_eV": -0.1}, "Ag 4d": {"electrons_per_atom": 9.7, "centre_eV": -5.07, "lower_mark_eV": -5.3, "upper_mark_eV": -4.7}, "Au 5d": {"electrons_per_atom": 9.5, "centre_eV": -4.87, "lower_mark_eV": -5.2, "upper_mark_eV": -4.5}}, "states_at_the_fermi_level_per_eV_per_atom": 0.8, "mean_states_per_eV_per_atom_in_ranges_from_the_fermi_level": {"−1.5 to 0 eV": 0.63, "−0.3 to 0 eV": 0.76, "0 to 0.3 eV": 1.05, "0 to 1.5 eV": 1.41}, "shares_at_the_fermi_level_percent": {"La 5d": 68, "La 4f": 8, "Ag 4d": 4, "Au 5d": 1, "the rest": 20}, "states_at_the_fermi_level_per_eV_per_atom_of_its_element": {"La 5d": 1.08, "La 4f": 0.13, "Ag 4d": 0.068, "Au 5d": 0.088}}, "ground_state": {"method": "r²SCAN", "program": "our DFT code", "energy_above_hull_meV_per_atom": 15, "magnetic_order": "none"}, "notes_on_the_results": {"notes": ["Within 1.5 eV of the Fermi level the density of states, per eV and atom and averaged over about 0.1 eV, is highest (3.49) at the upper end of that range. Within 1.5 eV of the Fermi level it is lowest (0.22) at the lower end of that range."]}, "run_times": {"this_property": ["Our DFT code, r²SCAN single point with density of states (12 atoms, 245 k-points, 1,521-point k-mesh for the density of states): 66 s on 16 vCPUs (AMD EPYC)."]}}